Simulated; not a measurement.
{"formula": "CaFeBN", "space_group": "P4/nmm", "property": "electric field gradients and quadrupole couplings", "method": {"name": "r²SCAN", "program": "dft", "known_error": "In our tests on 74 crystals, none a known magnet or with a U, 83 quadrupole couplings lay typically 10% from the measured ones, but small ones can be far off, and in four salts with nearly degenerate d orbitals Fe's Mössbauer splittings were mostly 1.6 to 3 times too large."}, "notes": ["The gradients are for atoms at rest. Vzz is the tensor's principal value of largest size. A coupling is the size of eQVzz/h, for the isotope's tabulated quadrupole moment Q (Stone, IAEA, INDC(NDS)-0833, 2021).", "The gradients are those of the magnetic state, whose order, uneven filling of the orbitals or slight distortion can give a site a gradient or an asymmetry that the structure's symmetry forbids. Where it makes a site's atoms differ, the largest is given. An NQR line leaves out the hyperfine field of that order, which would split it.", "The remaining notes are on the crystal's structure and ground state.", "r²SCAN can give a metal moments that are too large, or that the real one lacks, and can choose the wrong order."], "caution": "Some of these results are doubtful; see the notes after them.", "values": {"sites": {"Ca": {"Vzz_1e21_V_per_m2": 1.29, "asymmetry": 0.0, "isotope": "43Ca", "quadrupole_coupling_size_MHz": 1.27, "highest_NQR_line_MHz": 0.273}, "Fe": {"Vzz_1e21_V_per_m2": 2.29, "asymmetry": 0.0}, "B": {"Vzz_1e21_V_per_m2": -2.6, "asymmetry": 0.0, "Vzz_axis": "along c (towards a neighbouring N)", "isotope": "11B", "quadrupole_coupling_size_MHz": 2.55, "highest_NQR_line_MHz": 1.28}, "N": {"Vzz_1e21_V_per_m2": -2.85, "asymmetry": 0.0, "isotope": "14N", "quadrupole_coupling_size_MHz": 1.41, "highest_NQR_line_MHz": 1.06}}}, "structure": {"origin_choice": 2, "cell": {"a": 3.475, "c": 8.02}, "sites": [["Ca", "2c", 0.25, 0.25, 0.346], ["Fe", "2a", 0.75, 0.25, 0], ["B", "2c", 0.25, 0.25, 0.8222], ["N", "2c", 0.25, 0.25, 0.6519]], "relaxed_in": "r²SCAN", "starting_structure": "a calculated one from the Alexandria database"}, "ground_state": {"method": "r²SCAN", "program": "dft", "energy_above_hull_meV_per_atom": 95, "magnetic_order": "ferromagnetic"}, "notes_on_the_results": {"notes": ["By Löwdin's projections, B's p orbital along the axis of Vzz holds 0.96 electrons, and the two across it 0.77 each on average. These counts move charge from anions to cations, so they compare only between sites with like neighbours, and to about 0.03 electron. In our tests an imbalance of under 0.2 electron followed the gradient poorly.", "At Ca, Fe and N, a coarser mesh of k-points may change the gradient by up to a quarter, or by 0.04 × 10²¹ V/m² where it is small.", "The remaining notes are on the crystal's structure and ground state.", "Without a U, r²SCAN may turn an insulating nitride with moments into a metal: in our tests HSE06 opened a gap of over 0.3 eV in 12 of 40 such metals."]}, "run_times": {"this_property": ["r²SCAN single point with electric field gradients, 2 runs (8 atoms, spin-polarised): 24 s (1,960 k-points) and 31 s (4,046 k-points) on 16 vCPUs (AMD EPYC).", "r²SCAN single point (8 atoms, 1,024 k-points, spin-polarised): 78 s on 4 vCPUs (Intel Xeon).", "Together these used 20 vCPU-minutes."]}}